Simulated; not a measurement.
{"formula": "Cs2Mn(CO3)2", "space_group": "R-3m", "property": "orbital make-up of the electronic states", "method": {"name": "r²SCAN+U (U = 1.7 eV on Mn), with Löwdin's projections of the states", "program": "our DFT code", "known_error": "In our tests on eleven compounds of Cr to Ni, VASP's U, which acts on other orbitals than our DFT code's, gave the d states 1 to 9 points more of the valence edge, in one made the lowest empty state another band's, and moved the d states' centre up by up to 0.4 eV and the anion's p down by up to 0.6 in the five where those were compared, while another choice of orbitals often changes a share by 10 to 60% of itself."}, "notes": ["Our DFT code projects the states on free atoms' orbitals, made orthogonal by Löwdin's method, and our own script averages over energy, so counts and shares are approximate.", "A shell's centre is the mean energy of the middle 80% of its filled states, over all its element's atoms, and its marks are the means around their 10% and 90% points. Its count includes its share of the bonds, so a formally empty shell has one too.", "What a shell has below the lowest energy that is counted, as in the 2s bands of N, O and F, is left out, so its count can be short.", "Energies are from the valence-band top, and states are counted down to −12 eV, or −17 for Cs 5p. A shell may have gaps between its marks, so its centre is a mean and needn't be a level. Weight in a distant band can pull a mark far out, and the centre too.", "The U lowers the filled states of the shell that it acts on and raises the empty ones, so these figures depend on its size.", "The shares of the highest filled and the lowest empty state are means over any states that are degenerate with them. Those within 0.3 eV can differ, since a flatter band nearby can outweigh that state.", "The rest of the states lies in shells that aren't named, such as most elements' outer s, or in no orbital, as between the atoms. At the lowest empty state it is so large that the named shells are a poor description. Most metals' empty p shells aren't projected on, so their neighbours' counts and shares take in part of that weight.", "The empty d shell of Cs isn't projected on, so the other atoms' shares take in part of that weight.", "These states are calculated without spin–orbit coupling, which would split Cs 5p.", "The remaining notes are on the crystal's structure and ground state.", "In our tests on oxides of divalent Mn or Ni, the gap in r²SCAN with a U was mostly too narrow, by up to 1.8 eV.", "r²SCAN+U can choose the wrong magnetic order, or give one to a crystal that really has none."], "structure": {"cell": {"a": 5.409, "c": 20.589}, "sites": [["Cs", "6c", 0, 0, 0.2152], ["Mn", "3a", 0, 0, 0], ["C", "6c", 0, 0, 0.3922], ["O", "18h", 0.1379, 0.8621, 0.6064]], "relaxed_in": "r²SCAN+U (U = 1.7 eV on Mn)", "starting_structure": "a calculated one from the Alexandria database"}, "values": {"filled_shells": {"Cs 5p": {"electrons_per_atom": 5.9, "centre_eV": -7.1, "lower_mark_eV": -7.9, "upper_mark_eV": -5.7}, "Mn 3d": {"electrons_per_atom": 5.2, "centre_eV": -1.92, "lower_mark_eV": -4.2, "upper_mark_eV": -0.3}, "C 2p": {"electrons_per_atom": 1.4, "centre_eV": -6.17, "lower_mark_eV": -7.3, "upper_mark_eV": -5.2}, "O 2p": {"electrons_per_atom": 4.9, "centre_eV": -3.31, "lower_mark_eV": -7.6, "upper_mark_eV": -0.6}}, "shares_within_0.3_eV_of_the_valence_band_top_percent": {"O 2p": 69, "Mn 3d": 27, "the rest": 3}, "shares_within_0.3_eV_of_the_conduction_band_bottom_percent": {"Mn 3d": 38, "C 2p": 23, "O 2p": 12, "the rest": 26}, "shares_of_the_highest_filled_state_percent": {"Mn 3d": 50, "O 2p": 45, "the rest": 4}, "shares_of_the_lowest_empty_state_percent": {"C 2p": 23, "Mn 3d": 22, "O 2p": 11, "the rest": 44}}, "ground_state": {"method": "r²SCAN+U", "program": "our DFT code", "energy_above_hull_meV_per_atom": 37, "magnetic_order": "antiferromagnetic"}, "notes_on_the_results": {"notes": ["The highest energy at which Cs 5p holds most of the states is −6.59 eV, with no empty range between that and the next filled states."]}, "run_times": {"this_property": ["Our DFT code, r²SCAN+U single point with density of states (22 atoms, 60 k-points, 560-point k-mesh for the density of states, spin-polarised): 2.6 min on 16 vCPUs (Intel Xeon)."]}}